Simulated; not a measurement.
{"formula": "Na2CeCuCl8", "space_group": "P-1", "property": "orbital make-up of the electronic states", "method": {"name": "r²SCAN+U+rVV10 (U = 3 eV on Cu), with Löwdin's projections of the states", "program": "our DFT code", "known_error": "In our tests on eleven compounds of Cr to Ni, VASP's U, which acts on other orbitals than our DFT code's, gave the d states 1 to 9 points more of the valence edge, in one made the lowest empty state another band's, and moved the d states' centre up by up to 0.4 eV and the anion's p down by up to 0.6 in the five where those were compared, while another choice of orbitals often changes a share by 10 to 60% of itself."}, "notes": ["Our DFT code projects the states on free atoms' orbitals, made orthogonal by Löwdin's method, and our own script averages over energy, so counts and shares are approximate.", "A shell's centre is the mean energy of the middle 80% of its filled states, over all its element's atoms, and its marks are the means around their 10% and 90% points. Its count includes its share of the bonds, so a formally empty shell has one too.", "Energies are from the valence-band top, and states are counted down to −12 eV, or −17 for Ce 5d and Cl 3p. A shell may have gaps between its marks, so its centre is a mean and needn't be a level. Weight in a distant band can pull a mark far out, and the centre too.", "The U lowers the filled states of the shell that it acts on and raises the empty ones, so these figures depend on its size.", "The shares of the highest filled and the lowest empty state are means over any states that are degenerate with them. Those within 0.3 eV can differ, since a flatter band nearby can outweigh that state.", "The rest of the states lies in shells that aren't named, such as most elements' outer s, or in no orbital, as between the atoms. Most metals' empty p shells aren't projected on, so their neighbours' counts and shares take in part of that weight.", "The d shell of Ce is wide enough to take in part of the neighbours' states, so its weight in the filled states can be too high.", "These states are calculated without spin–orbit coupling, which would split Ce 4f.", "The remaining notes are on the crystal's structure and ground state.", "In our tests on five chlorides and bromides, the gap in r²SCAN with a U was up to 1.5 eV too narrow.", "r²SCAN+U+rVV10 can choose the wrong magnetic order, or give one to a crystal that really has none."], "caution": "The crystal's structure or ground state is in some doubt; see the notes after the results.", "structure": {"cell": {"a": 6.105, "b": 6.316, "c": 7.89, "alpha": 86.24, "beta": 85.93, "gamma": 85.53}, "sites": [["Na", "2i", 0.4838, 0.4805, 0.2725], ["Ce", "1a", 0, 0, 0], ["Cu", "1b", 0, 0, 0.5], ["Cl", "2i", 0.2128, 0.1355, 0.2588], ["Cl", "2i", 0.222, 0.6985, 0.5066], ["Cl", "2i", 0.2524, 0.6492, 0.0039], ["Cl", "2i", 0.2567, 0.1632, 0.7586]], "relaxed_in": "r²SCAN+U+rVV10 (U = 3 eV on Cu)", "starting_structure": "a calculated one from the Alexandria database"}, "values": {"filled_shells": {"Ce 5d": {"electrons_per_atom": 1.9, "centre_eV": null, "lower_mark_eV": null, "upper_mark_eV": -1.5}, "Ce 4f": {"electrons_per_atom": 1.0, "centre_eV": -1.3, "lower_mark_eV": -2.0, "upper_mark_eV": -0.6}, "Cu 3d": {"electrons_per_atom": 9.3, "centre_eV": -3.33, "lower_mark_eV": -4.6, "upper_mark_eV": -1.5}, "Cl 3p": {"electrons_per_atom": 5.5, "centre_eV": -1.61, "lower_mark_eV": -3.1, "upper_mark_eV": -0.4}}, "shares_within_0.3_eV_of_the_valence_band_top_percent": {"Cl 3p": 94, "Cu 3d": 3, "Ce 4f": 1, "the rest": 1}, "shares_within_0.3_eV_of_the_conduction_band_bottom_percent": {"Ce 4f": 94, "Cl 3p": 4, "Cu 3d": 1}, "shares_of_the_highest_filled_state_percent": {"Cl 3p": 94, "Cu 3d": 3, "Ce 4f": 2, "the rest": 1}, "shares_of_the_lowest_empty_state_percent": {"Ce 4f": 100}}, "ground_state": {"method": "r²SCAN+U+rVV10", "program": "our DFT code", "energy_above_hull_meV_per_atom": 54, "magnetic_order": "antiferromagnetic"}, "notes_on_the_results": {"notes": ["Part of Ce 5d lies far down, among the s bands, which pull its lower mark down to −14.1 eV, and can pull its centre too, which comes out at −4.24 eV, so neither is given as a value.", "The remaining notes are on the crystal's structure and ground state.", "The electrons with a U may settle in several states, and this is the lowest that a search found in this cell."]}, "run_times": {"this_property": ["Our DFT code, r²SCAN+U+rVV10 single point with density of states (24 atoms, 48 k-points, 315-point k-mesh for the density of states, spin-polarised): 3.3 min on 16 vCPUs (Intel Xeon)."]}}